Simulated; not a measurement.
{"formula": "Sc2IrCuAl4", "space_group": "Amm2", "property": "relaxed structure and formation energy", "method": {"name": "r²SCAN", "program": "dft", "known_error": "On alloys and other crystals with few anions or none in our tests, it missed measured formation enthalpies by 0.05 eV per atom and volumes by 1.5% on average. Its competing phases and elements may have used any of our builds. Put on one zero, their energies agreed within 0.13 meV per atom in nine of ten, but about one magnetic run in fifty ended in another state."}, "notes": ["A learned potential took the relaxation's first steps, and DFT finished it. No distortion of lower symmetry was looked for, except any that an order of spins or orbitals brings, so the crystal may be unstable against one.", "The values with spin–orbit coupling rest on a further run, with no atom moved. All the others leave it out.", "The hull is built from a list of measured and predicted phases of these elements, in the same method. Most of those were relaxed by a learned potential and then loosely by DFT, which in a few left the potential's cell as it was.", "In our tests the cohesive energies of 22 transition metals missed by 0.4 eV per atom on average, and a compound carries its elements' errors in proportion.", "The states at the Fermi level are averaged over about 0.1 eV.", "A label such as Sc1 counts that element's sites, in the structure's order.", "The formation energy is relative to hcp Sc (ferromagnetic in r²SCAN, unlike the real metal; the moments lower that metal by about 40 meV per Sc atom), fcc Ir, fcc Cu and fcc Al.", "Our list of phases has no other structure of this formula, so none was compared."], "structure": {"cell": {"a": 6.759, "b": 4.085, "c": 9.681}, "sites": [["Sc", "2a", 0, 0, 0], ["Sc", "2b", 0.5, 0, 0.1435], ["Ir", "2a", 0, 0, 0.2825], ["Cu", "2b", 0.5, 0, 0.8631], ["Al", "4c", 0.2007, 0, 0.715], ["Al", "4c", 0.3051, 0, 0.4311]], "relaxed_in": "r²SCAN", "before_relaxation": {"source": "a calculated one from the Open Quantum Materials Database", "space_group": "Amm2", "cell": {"a": 6.745, "b": 4.12, "c": 9.734}, "sites": [["Sc", "2a", 0, 0, 0], ["Sc", "2b", 0.5, 0, 0.1476], ["Ir", "2a", 0, 0, 0.2822], ["Cu", "2b", 0.5, 0, 0.8671], ["Al", "4c", 0.2024, 0, 0.7135], ["Al", "4c", 0.3044, 0, 0.4346]]}}, "values": {"formation_energy_eV_per_atom": -0.723, "energy_above_hull_meV_per_atom": 17, "cohesive_energy_eV_per_atom": 4.9, "band_gap_eV": 0.0, "states_at_fermi_level_per_eV_per_atom": 0.38, "unenhanced_sommerfeld_coefficient_mJ_per_K2_per_mol_of_atoms": 0.9, "density_g_per_cm3": 5.64, "volume_Å3_per_atom": 16.7, "magnetic_order": "none", "formation_energy_with_spin_orbit_eV_per_atom": -0.72, "band_gap_with_spin_orbit_eV": 0.0, "states_at_fermi_level_with_spin_orbit_per_eV_per_atom": 0.38, "dimensions_of_bonding": 3, "is_polar": true, "nearest_neighbours_Å": {"Cu–Al": 2.48, "Ir–Al": 2.51, "Sc–Cu": 2.71, "Sc–Ir": 2.73}, "neighbours": {"Sc1": "3 Ir (1 at 2.73 and 2 at 2.93 Å), 10 Al (4 at 2.98, 2 at 3.08 and 4 at 3.22 Å), 2 Cu at 3.63 Å and 2 Sc at 3.65 Å", "Sc2": "3 Cu (1 at 2.71 and 2 at 2.95 Å), 10 Al (4 at 2.96, 2 at 3.08 and 4 at 3.18 Å), 2 Ir at 3.64 Å and 2 Sc at 3.65 Å", "Ir": "6 Al (2 at 2.51 and 4 at 2.54 Å) and 3 Sc (1 at 2.73 and 2 at 2.93 Å)", "Cu": "6 Al (2 at 2.48 and 4 at 2.52 Å) and 3 Sc (1 at 2.71 and 2 at 2.95 Å)", "Al1": "1 Cu at 2.48 Å, 2 Ir at 2.54 Å, 4 Al (1 at 2.71, 1 at 2.84 and 2 at 3.01 Å) and 5 Sc (2 at 2.96, 1 at 3.08 and 2 at 3.22 Å)", "Al2": "1 Ir at 2.51 Å, 2 Cu at 2.52 Å, 4 Al (1 at 2.64, 1 at 2.84 and 2 at 3.01 Å) and 5 Sc (2 at 2.98, 1 at 3.08 and 2 at 3.18 Å)"}, "lowest_mixture_of_other_formulas": [{"formula": "Sc2IrAl3", "space_group": "P6_3/mmc", "share_of_atoms": 0.509, "formation_energy_eV_per_atom": -0.87, "structure_is_from": "OQMD"}, {"formula": "Sc2Cu6Al5", "space_group": "Pm-3", "share_of_atoms": 0.232, "formation_energy_eV_per_atom": -0.411, "structure_is_by_analogy": true}, {"formula": "Sc2Ir3Al9", "space_group": "Cmcm", "share_of_atoms": 0.188, "formation_energy_eV_per_atom": -0.897, "structure_is_by_analogy": true}, {"formula": "ScCuAl2", "space_group": "Cmcm", "share_of_atoms": 0.071, "formation_energy_eV_per_atom": -0.478, "structure_is_from": "Alexandria"}], "energy_above_that_mixture_meV_per_atom": 17}, "notes_on_the_results": {"notes": ["No lower state came from starting with parallel or opposed spins."]}, "run_times": {"relaxation_and_ground_state": ["The learned potential PET-MAD, first guess at the structure, which DFT may not use (8 atoms): 9 s on 4 vCPUs (AMD EPYC).", "r²SCAN single point, 8 runs (8 atoms): from 6 s (240 k-points, light settings) to 21 s (240 k-points, spin-polarised, light settings) on 4 vCPUs (AMD EPYC), summing to 98 s.", "r²SCAN single point, 4 runs (16 atoms, spin-polarised, light settings): from 9 s (120 k-points) to 33 s (144 k-points) on 16 vCPUs, summing to 80 s.", "r²SCAN relaxation (8 atoms, 288 k-points, 6 steps): 11 s on 16 vCPUs (AMD EPYC).", "r²SCAN single point with band energies (8 atoms, 320 k-points, bands at 286 k-points): 11 s on 16 vCPUs (AMD EPYC).", "r²SCAN single point with density of states (8 atoms, 144 k-points, 1,152-point k-mesh for the density of states): 21 s on 4 vCPUs (AMD EPYC).", "r²SCAN+SOC single point with density of states (8 atoms, 144 k-points, 1,152-point k-mesh for the density of states): 19 s on 16 vCPUs (AMD EPYC).", "Together these used 41 vCPU-minutes."]}}